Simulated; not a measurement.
{"material": "amorphous Al₅₉Ti₂₉Zr₁₂ oxide", "nominal_atomic_percent": {"Al": 21.81, "O": 63.03, "Ti": 10.72, "Zr": 4.44}, "how_its_cells_were_made": "The learned potential PET-MAD-S 1.6 cooled 6 melts of about 101 atoms (starting temperature 3100 to 3500 K) at 67 to 77 K/ps, with its pressure corrected to DFT's, to 45% of their starting temperature, and then to 300 K in a few ps. VASP, in r²SCAN+rVV10 without spin, then relaxed each glass's atoms and volume at 0 K. Springs kept the hot anions from pairing. So fast a quench leaves more disorder than a real glass has, and the composition may really crystallise or unmix.", "cell": "Number 5 of 6. One cell's values scatter about the glass's.", "atoms_in_the_cell": {"Al": 22, "O": 63, "Ti": 11, "Zr": 4}, "structure": {"method": "A learned potential's quench, last relaxed in r²SCAN+rVV10 by our DFT code.", "cubic_cell_side_angstrom": 10.453, "positions_angstrom": {"Al": [[9.61, 6.63, 6.88], [0.83, 3.48, 7.87], [2.2, 5.79, 7.3], [10.42, 3.26, 0.45], [2.08, 4.42, 2.01], [7.8, 4.66, 1.39], [5.04, 8.27, 3.34], [1.28, 1.29, 6.28], [9.71, 9.68, 7.6], [2.97, 4.08, 9.96], [4.88, 3.06, 1.84], [5.81, 0.57, 2.68], [1.7, 3.64, 4.99], [8.48, 1.52, 1.09], [7.21, 7.64, 1.03], [5.13, 8.88, 9.24], [10.29, 6.2, 2.32], [2.36, 6.57, 4.21], [5.1, 5.6, 2.81], [10.29, 8.77, 1.73], [8.19, 9.78, 3.15], [4.79, 1.57, 9.94]], "O": [[2.05, 8.1, 5.04], [0.3, 9.79, 9.0], [0.39, 5.47, 7.33], [8.11, 2.14, 7.64], [1.26, 3.29, 3.31], [5.24, 8.0, 5.15], [4.35, 10.41, 5.35], [10.29, 3.89, 9.25], [1.75, 6.8, 8.86], [2.22, 5.25, 5.44], [3.26, 8.94, 8.62], [8.48, 3.22, 0.75], [8.53, 9.13, 4.81], [8.89, 6.71, 8.51], [3.12, 0.74, 10.1], [1.36, 0.45, 4.56], [1.45, 5.8, 2.94], [7.77, 6.08, 0.38], [5.97, 7.17, 2.19], [2.47, 1.13, 2.46], [10.36, 7.28, 0.77], [6.08, 5.57, 4.41], [1.46, 9.36, 1.2], [10.4, 7.75, 3.27], [2.77, 2.29, 5.45], [5.3, 4.41, 6.65], [2.08, 10.22, 6.87], [4.8, 6.75, 9.23], [3.79, 4.29, 2.58], [6.66, 6.79, 7.12], [3.89, 6.83, 3.39], [5.33, 1.42, 1.2], [10.27, 1.67, 1.3], [5.68, 0.06, 9.58], [8.78, 6.2, 5.44], [7.59, 0.87, 2.42], [7.95, 9.76, 7.61], [6.42, 9.52, 3.54], [10.45, 4.92, 1.07], [6.2, 4.3, 2.05], [2.84, 5.62, 0.46], [2.46, 4.27, 8.27], [8.28, 0.71, 10.03], [1.8, 3.3, 0.59], [0.48, 3.03, 6.16], [9.55, 1.98, 4.12], [5.43, 9.16, 7.42], [10.03, 0.49, 6.37], [5.72, 2.12, 8.43], [4.2, 9.81, 2.77], [10.02, 10.16, 2.92], [4.05, 8.63, 0.46], [4.42, 3.27, 0.0], [6.71, 8.13, 9.86], [8.4, 8.73, 1.71], [7.79, 3.62, 5.65], [6.97, 4.62, 8.81], [3.65, 6.75, 6.83], [10.23, 8.26, 6.67], [7.16, 0.94, 5.45], [8.7, 5.32, 2.85], [1.41, 1.76, 8.11], [4.94, 1.95, 3.51]], "Ti": [[7.22, 0.7, 8.65], [1.93, 0.02, 8.75], [0.56, 1.48, 3.04], [6.99, 6.46, 8.93], [6.64, 3.43, 7.53], [3.0, 10.17, 1.29], [5.3, 6.13, 6.14], [3.28, 7.19, 10.0], [7.86, 5.06, 4.52], [8.66, 1.87, 5.72], [3.48, 1.06, 4.22]], "Zr": [[0.22, 9.12, 4.78], [6.68, 9.45, 5.79], [3.58, 8.85, 6.51], [0.02, 6.0, 9.66]]}}, "density": {"method": "The volume that VASP's r²SCAN+rVV10 gave after the learned potential's quench.", "known_error": "It was 4% from the measured density (root mean square) in 45 oxide glasses and dense films.", "g_per_cm3": 3.62}, "thermal_conductivity": {"method": "Calculated by the harmonic theory of Allen and Feldman, in r²SCAN+rVV10 without spin, by our plane-wave PAW DFT code. That relaxed the cell's atoms again at its volume, to 0.003 eV/Å, and found its force constants by perturbation theory, at 500 eV and Γ. They were interpolated to 4×4×4 wavevectors, with the long-ranged forces of the Born charges. A mode's diffusivity sums its couplings to the others by the heat flux, and we gave that sum's delta function a Gaussian's standard deviation of 1.4 meV, which is four spacings of the lower half of the modes. The modes have Bose–Einstein statistics, and the structure is frozen at every temperature. Anharmonicity, the long free paths of sound waves, any electrons' heat and a film's interfaces are left out.", "known_error": "It usually reads low, and it failed its check on films. For about 55 bulk oxide glasses at room temperature, it gave a median 0.8 of the measured value, and 0.65 to 1.1 for eight in ten. About a quarter of those were measured as diffusivities, which we multiplied by our own heat capacities. For 19 oxide and nitride films the median was 0.8 too, but that range was 0.5 to 1.6, and it predicted the changes between one laboratory's films no better than assuming none. In–Zn and In–Ga–Zn oxides read 0.45 to 0.75, and no oxide of Hf or Zr could be checked. Other temperatures are nearly unchecked, and the cold values can be much lower still, as Si₃N₄'s was at 100 K.", "at_300_k_w_per_m_k": 1.23, "along_x_y_and_z_at_300_k_w_per_m_k": [1.21, 1.32, 1.16], "by_temperature_w_per_m_k": {"100 K": 0.495, "150 K": 0.759, "200 K": 0.965, "250 K": 1.12, "300 K": 1.23, "400 K": 1.38, "500 K": 1.46, "600 K": 1.51}}, "dielectric_response": {"method": "Perturbation theory in r²SCAN+rVV10 by our DFT code, on a shifted 2×2×2 mesh, with the ions' part from the harmonic modes at Γ. One soft mode can dominate that part in a cell.", "known_error": "These weren't themselves checked against measurements. In 356 oxide cells both constants were a median 2% above those of a method in VASP, whose static constant erred by about 25% against measured oxides. That one was 1.6 to 1.8 times too high for five of nine films with much La or Zr, and only 0.4 to 0.6 of the four highest measured constants, those of Nb₂O₅, SrTa₂O₆, LaLuO₃ and a bismuth borate.", "electronic_dielectric_constant": 3.73, "static_dielectric_constant": 17.7, "mean_born_charges_e": {"Al": 2.95, "O": -2.13, "Ti": 4.53, "Zr": 4.89}}, "run_times": ["r²SCAN+rVV10 relaxation, perturbation theory with a field and Allen–Feldman sums in our DFT code (100 atoms): 446 s on 16 vCPUs (AMD EPYC)."]}